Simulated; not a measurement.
{"formula": "Rb2VTeSe2", "space_group": "C2/m", "property": "electric field gradients and quadrupole couplings", "method": {"name": "r²SCAN+rVV10", "program": "dft", "known_error": "In our tests on 74 crystals, none a known magnet or with a U, 83 quadrupole couplings lay typically 10% from the measured ones, but small ones can be far off, and in four salts with nearly degenerate d orbitals Fe's Mössbauer splittings were mostly 1.6 to 3 times too large."}, "notes": ["The gradients are for atoms at rest. Vzz is the tensor's principal value of largest size. A coupling is the size of eQVzz/h, for the isotope's tabulated quadrupole moment Q (Stone, IAEA, INDC(NDS)-0833, 2021). A site's number counts its element's sites in the structure's order.", "Spin–orbit coupling is left out, which can move the gradients at and beside Te. In our tests it moved some heavy elements' by next to nothing, and Bi's in Bi₂Se₃ by over half.", "The gradients are those of the magnetic state, whose order, uneven filling of the orbitals or slight distortion can give a site a gradient or an asymmetry that the structure's symmetry forbids. Where it makes a site's atoms differ, the largest is given. An NQR line leaves out the hyperfine field of that order, which would split it.", "The remaining notes are on the crystal's structure and ground state.", "Without a U, the gap in r²SCAN+rVV10 of a compound with moments on an open d shell can be several times too narrow.", "r²SCAN+rVV10 can choose the wrong magnetic order, or give one to a crystal that really has none."], "values": {"sites": {"Rb1": {"Vzz_1e21_V_per_m2": 2.47, "asymmetry": 0.01, "isotope": "87Rb", "quadrupole_coupling_size_MHz": 7.98, "highest_NQR_line_MHz": 3.99}, "Rb2": {"Vzz_1e21_V_per_m2": -1.51, "asymmetry": 0.48, "isotope": "87Rb", "quadrupole_coupling_size_MHz": 4.88, "highest_NQR_line_MHz": 2.53}, "V": {"Vzz_1e21_V_per_m2": 5.88, "asymmetry": 0.63, "Vzz_axis": "at 36° to its shortest bond (to Se)", "isotope": "51V", "quadrupole_coupling_size_MHz": 7.4, "highest_NQR_line_MHz": 1.52}, "Te": {"Vzz_1e21_V_per_m2": -7.44, "asymmetry": 0.36}, "Se1": {"Vzz_1e21_V_per_m2": -2.23, "asymmetry": 0.39}, "Se2": {"Vzz_1e21_V_per_m2": 3.46, "asymmetry": 0.67}}}, "structure": {"cell": {"a": 13.931, "b": 7.301, "c": 10.175, "beta": 125.41}, "sites": [["Rb", "4i", 0.0784, 0, 0.3589], ["Rb", "4i", 0.2786, 0, 0.1627], ["V", "4i", 0.3944, 0, 0.8387], ["Te", "4i", 0.3982, 0, 0.5958], ["Se", "4g", 0, 0.2424, 0], ["Se", "4i", 0.2087, 0, 0.7752]], "relaxed_in": "r²SCAN+rVV10", "starting_structure": "a calculated one from the Open Quantum Materials Database"}, "ground_state": {"method": "r²SCAN+rVV10", "program": "dft", "energy_above_hull_meV_per_atom": 27, "magnetic_order": "antiferromagnetic"}, "notes_on_the_results": {"notes": ["By Löwdin's projections, V's d orbitals hold 3.79 electrons, and dxy + dx²−y² − (dxz + dyz)/2 − dz² is +0.41, with z along the axis of Vzz. These counts move charge from anions to cations, so they compare only between sites with like neighbours, and to about 0.03 electron. A positive imbalance makes Vzz more positive, but uneven p orbitals, which aren't counted, often outweigh it.", "The remaining notes are on the crystal's structure and ground state.", "The crystal's relaxation began in space group P-1 with 12 atoms in the primitive cell, and ended within 0.03 Å of the higher symmetry of space group C2/m."]}, "run_times": {"this_property": ["r²SCAN+rVV10 single point with electric field gradients (24 atoms, 60 k-points, spin-polarised): 4.1 min on 16 vCPUs (AMD EPYC).", "r²SCAN+rVV10 single point (24 atoms, 60 k-points, spin-polarised): 3.0 min on 16 vCPUs (AMD EPYC).", "Together these used 1.9 vCPU-hours."]}}